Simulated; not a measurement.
{"formula": "La7Sn", "space_group": "Fm-3m", "property": "orbital make-up of the electronic states", "method": {"name": "r²SCAN, with Löwdin's projections of the states", "program": "our DFT code", "known_error": "In our tests on 61 crystals, our DFT code and VASP agreed within 0.05 eV on a centre and 1 point on a share nine times in ten, but another choice of orbitals often changes a share by 10 to 60% of itself, and typically moves a centre by 0.1 eV, or by 0.3 for an early metal's d and 0.7 for a metal's p."}, "notes": ["Our DFT code projects the states on free atoms' orbitals, made orthogonal by Löwdin's method, and our own script averages over energy, so counts and shares are approximate.", "A shell's centre is the mean energy of the middle 80% of its filled states, over all its element's atoms, and its marks are the means around their 10% and 90% points. Its count includes its share of the bonds, so a formally empty shell has one too.", "Energies are from the Fermi level, and states are counted down to −12 eV, or −17 for La 5d, Sn 5s and Sn 5p. A shell may have gaps between its marks, so its centre is a mean and needn't be a level. Weight in a distant band can pull a mark far out, and the centre too.", "Densities of states are of both spins, and are converged to about 5%, except beside narrow peaks and in dips. Those at the Fermi level are averaged over about 0.1 eV, so beside a steep edge they take in its tail.", "The rest of the states lies in shells that aren't named, such as most elements' outer s, or in no orbital, as between the atoms. Most metals' empty p shells aren't projected on, so their neighbours' counts and shares take in part of that weight.", "The d shell of La is wide enough to take in part of the neighbours' states, so its weight in the filled states and at the Fermi level can be too high.", "The f shell of La is empty in the free atom, so its count is mixed in from other states, and its weight in the filled states and at the Fermi level depends much on the projection.", "These states are calculated without spin–orbit coupling, which would split Sn 5p."], "structure": {"cell": {"a": 10.271}, "sites": [["La", "4a", 0, 0, 0], ["La", "24d", 0, 0.25, 0.25], ["Sn", "4b", 0.5, 0.5, 0.5]], "relaxed_in": "r²SCAN", "starting_structure": "a calculated one from the Alexandria database"}, "values": {"filled_shells": {"La 5d": {"electrons_per_atom": 2.3, "centre_eV": -0.98, "lower_mark_eV": -2.4, "upper_mark_eV": -0.2}, "La 4f": {"electrons_per_atom": 0.1, "centre_eV": -0.6, "lower_mark_eV": -1.6, "upper_mark_eV": -0.1}, "Sn 5s": {"electrons_per_atom": 1.4, "centre_eV": -6.84, "lower_mark_eV": -7.1, "upper_mark_eV": -6.3}, "Sn 5p": {"electrons_per_atom": 2.9, "centre_eV": -1.62, "lower_mark_eV": -2.4, "upper_mark_eV": -0.3}}, "states_at_the_fermi_level_per_eV_per_atom": 1.22, "mean_states_per_eV_per_atom_in_ranges_from_the_fermi_level": {"−1.5 to 0 eV": 1.27, "−0.3 to 0 eV": 1.53, "0 to 0.3 eV": 1.22, "0 to 1.5 eV": 1.41}, "shares_at_the_fermi_level_percent": {"La 5d": 77, "La 4f": 9, "Sn 5p": 6, "the rest": 9}, "states_at_the_fermi_level_per_eV_per_atom_of_its_element": {"La 5d": 1.08, "La 4f": 0.12, "Sn 5s": 0.014, "Sn 5p": 0.55}}, "ground_state": {"method": "r²SCAN", "program": "our DFT code", "energy_above_hull_meV_per_atom": 56, "magnetic_order": "none"}, "notes_on_the_results": {"notes": ["Within 1.5 eV of the Fermi level the density of states, per eV and atom and averaged over about 0.1 eV, is highest (1.86) at −0.30 eV. Within 1.5 eV of the Fermi level it is lowest (0.91) at −1.40 eV."]}, "run_times": {"this_property": ["Our DFT code, r²SCAN single point with density of states (8 atoms, 6×6×6 k-mesh, 11×11×11 k-mesh for the density of states): 40 s on 4 vCPUs (AMD EPYC)."]}}